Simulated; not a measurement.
{"formula": "MgTi2Ir2CuAl2", "space_group": "P-4m2", "property": "optical response and colour of a metal", "method": {"name": "r²SCAN", "program": "dft", "known_error": "In our tests on 21 metals, its reflectance near 633 nm missed the measured one by 4 percentage points in the median, but by 19 to 28 in copper, TiN and AuAl₂, and in an earlier test by 38 in VN."}, "notes": ["The spectrum is that of independent particles, without local fields or spin–orbit coupling. The free electrons' damping isn't calculated, but taken as 0.1 eV. The transitions between bands are smeared by 0.1 eV, and their lifetimes, which would smooth peaks and dips, are left out.", "A reflectance is a flat surface's at normal incidence, and the colour is that of its mirror reflection in daylight. They and ε are means over polarisations. The film is free-standing and has that mean ε, and the sunlight is AM1.5G. The sphere is far smaller than the wavelength, and a value for a range is a mean over photon energy.", "The lowest plasmon is taken as the first energy at which ε₁ rises through zero with an ε₂ under 2, or under 5 if that zero is sharp. The strongest peak of energy loss can lie far higher. Over 8 eV ε₁ often grazes zero, so the plasmon can be many eV wide, and another zero could have counted. Its energy hasn't been tested against measurement."], "values": {"unscreened_plasma_energy_of_free_electrons_eV": 2.6, "least_unscreened_plasma_energy_over_polarisations_eV": 2.42, "polarisation_of_plasmon_and_onset": "along c", "lowest_plasmon_eV": 17.77, "interband_onset_eV": null, "reflectance_percent": {"450 nm": 47, "550 nm": 56, "633 nm": 53, "650 nm": 53}, "permittivity_at_633_nm": {"ε1": 18, "ε2": 26}, "interband_ε2": {"0.5 eV": 14, "0.75 eV": 5.0, "1 eV": 3.6, "1.25 eV": 6.0, "1.5 eV": 15, "2 eV": 27, "3 eV": 15, "5 eV": 13}, "colour_CIELAB": {"L*": 79, "a*": -4, "b*": 7, "C*": 8}, "sunlight_absorbed_by_an_opaque_piece_percent": 52, "daylight_through_a_10_nm_film_percent": 16, "width_of_hyperbolic_range_eV": 0.0, "absorption_of_a_small_sphere_in_water_um2_per_um3": {"400 to 700 nm": 11, "700 to 1350 nm": 1.7}, "mean_interband_ε2_from_800_to_2500_nm": 7.1}, "structure": {"cell": {"a": 4.337, "c": 6.159}, "sites": [["Mg", "1a", 0, 0, 0], ["Ti", "2g", 0, 0.5, 0.257], ["Ir", "1b", 0.5, 0.5, 0], ["Ir", "1d", 0, 0, 0.5], ["Cu", "1c", 0.5, 0.5, 0.5], ["Al", "2g", 0, 0.5, 0.7398]], "relaxed_in": "r²SCAN", "starting_structure": "a calculated one from the Open Quantum Materials Database"}, "ground_state": {"method": "r²SCAN", "program": "dft", "energy_above_hull_meV_per_atom": 43, "magnetic_order": "none"}, "notes_on_the_results": {"notes": ["The free electrons' plasma energy is 2.60 eV (2.4 across c and 2.9 along c). The plasmon is given for light polarised along c, where the crystal conducts best. That polarisation's ε₁ first rises through zero at 0.72 eV, but with an ε₂ of 5.0 that is too damped to count as a plasmon. The lowest zero that is sharp, or has little loss, is the plasmon at 17.77 eV.", "Up to 8 eV, the mean ε₂ of the transitions between bands has local peaks of 29 at 2.2 eV and 18 at 4.0 eV. For light polarised along c, the ε₂ of the transitions between bands is already over 1 at 0.3 eV, the lowest energy that is looked at, so no onset is given. A clear window, in which it stays under 1 just above the plasmon, is looked for only where the plasmon lies under 5 eV.", "Between 0.5 and 5 eV, a small sphere of it in water absorbs with its most prominent peak at 3.20 eV, where its cross-section for each volume is 22 μm² per μm³ and ε is 2.2 + 11i for the polarisation that absorbs most. By 5 eV that cross-section has risen further, to 41. The sphere's plasmon needs ε₁ near −3.5 and a small ε₂.", "From 0.58 eV to 0.71 eV, ε₁ is negative for one polarisation and positive for another. But to count as hyperbolic it has to be larger in size than ε₂ in both, and no such range is 0.05 eV wide. Within that stretch it comes nearest at 0.67 eV, where ε is 5.5 + 9.0i across c and −4.6 + 6.6i along c."]}, "run_times": {"this_property": ["r²SCAN single point with independent-particle optics (8 atoms, 490 k-points, 245-point k-mesh for the optics, 104 bands, k·p interpolation between the k-points): 61 s on 4 vCPUs (AMD EPYC)."]}}